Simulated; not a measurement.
{"compound": "Mn(C4H11NO)(acac)2", "formula": "C14H25MnNO5", "g_per_mol": 342.3, "ligands_with_charges_guessed_from_their_bond_lengths": {"C4H11NO": "CN(C)CCO, bound by 1 N and 1 O", "acac": "CC(=O)C=C(C)[O-], bound by 2 O"}, "crystal": "The start is a measured structure (at 110 K, Muhammad et al., 2006, doi:10.1107/S1600536806000043; COD 2208021). As it's used here, it's in P-1 and is made of molecules, with 2 C14H25MnNO5 in a primitive cell.", "method": "Plane-wave PAW DFT in VASP 6.6.1, at 520 eV, without spin–orbit coupling. rev-vdW-DF2 relaxed the crystal, with its cell and in its starting symmetry unless a mode at Γ proved clearly unstable, and the free molecule. r²SCAN-D4, r²SCAN+rVV10 and, in all but the dearest crystals, PBE0-D4 are single points on those structures. The compound is taken to stay this crystal and to evaporate whole: melting, other crystal forms, the loss of a ligand and decomposition weren't calculated, so a value doesn't show that it can be sublimed. Each molecule is in a cube that keeps it over 9 Å from its images, with a dipole correction. The crystal's k-mesh is 2×2×2 for its energies, in a primitive cell of 7.5×10.6×11.7 Å. PBE0's exact exchange is cut off at 7 Å in both phases. No larger or smaller molecule was tried in the vapour. Every method shares rev-vdW-DF2's harmonic vibrations. The crystal has no thermal expansion or disorder, which overstates the entropy of sublimation and the pressure. The gas is ideal, with one conformer and any mirror image. Above its melting point the real pressure is the liquid's, which is lower. The vibrations come from finite differences, of 0.007 Å in the gas and 0.007 Å in the crystal, in a cell of 184 atoms at one k-point, with Phonopy and no dipole–dipole correction. Imaginary modes count as real, and none as under 8 cm⁻¹. By our own approximation, each group that can turn has a weak further spring, so that its entropy tends to a free rotor's and doesn't grow without limit.", "known_errors": ["In a check against measurements, rev-vdW-DF2 met our marks for enthalpies and temperatures, but missed our mark for changes between like compounds. They're mostly halides, carbonyls, cyclopentadienyls and β-diketonates, with no amide or alkoxide. Some vibrations, single points and gases' shapes were redone after its first scores.", "On 69 measured crystals the enthalpy's mean error was 13% in rev-vdW-DF2, 13% in r²SCAN-D4, 19% in r²SCAN+rVV10 and 11% in PBE0-D4, with biases of +8%, +3%, +17% and +3%. Part of that is the measurements', as two of one compound differ by 13% on average, in the 39 that have several. In rev-vdW-DF2 the change between 92 like pairs was off by 14 kJ/mol (81% of its mean size), with the right sign in 40 of the 53 changes of 10 kJ/mol or more.", "On 29, the kelvins at which a measured pressure is reached were off by 8%, 12%, 8% and 12%, in that order of methods, and the pressures by a mean 1.0, 1.6, 1.0 and 1.7 powers of ten. For the 16 metal-organics, hypothetical packings included, log10 of the calculated pressure over the measured one averaged +1.2, +1.9, +0.1 and +2.4, and 9 M(acac)3's entropies of sublimation were 12 to 20% too high, which r²SCAN+rVV10's high enthalpies offset.", "Hypothetical packings were off by 24% in 25 enthalpies and 15% in 6 temperatures, in rev-vdW-DF2. The worst temperature, ZrBr4's, was off by -44%.", "A second DFT program, our DFT code, repeated 44 early crystals' static energies on the same structures. It differed by a mean 1.5% in r²SCAN+rVV10, but was always lower in rev-vdW-DF2: by 4 to 7% for compounds with carbon, and by up to 18% for halides.", "In small crystals, 680 eV (six tested) or finer grids (five) moved the static energies by 0.6% at most. Another 3 Å on the least vacuum and the mesh's least repeat (eleven) moved them by up to 0.3%, or 2% in SbI3. A larger cell for the vibrations moved six crystals' entropies by up to 1.6%, and their lowest optical modes by up to 7%, but in 39 whose first cell had forces of over 0.04 eV/Å it moved the entropy by up to 6%, and in 17 of those a low mode by 10 to 58%. ", "For a random 30 early molecules of over 35 atoms, a longer search of the gas's shapes, from another seed, gained at most 0.6 kJ/mol (0.3% of the static energy). "], "spin": {"net_unpaired_electrons": "5", "about": "The lowest that was found in r²SCAN, for the molecule in its starting shape. It's held in both phases, with the crystal's molecules parallel.", "others_in_kJ_per_mol_above_it": {"3": 157, "1": 193}}, "sublimation": [{"change": "Mn(C4H11NO)(acac)2, crystal → Mn(C4H11NO)(acac)2, gas", "static_energy_kJ_per_mol": {"rev-vdW-DF2": 153.1, "r²SCAN-D4": 149.2, "r²SCAN+rVV10": 164.0, "PBE0-D4": 142.5, "range": "21.5 kJ/mol, 14% of their mean size"}, "enthalpy_at_298_K_kJ_per_mol": {"rev-vdW-DF2": 149.4, "r²SCAN-D4": 145.6, "r²SCAN+rVV10": 160.4, "PBE0-D4": 138.8, "range": "21.6 kJ/mol, 15% of their mean size"}, "entropy_at_298_K_and_1_bar_J_per_mol_K": 273, "zero_point_change_kJ_per_mol": -4.0}], "vapour_pressure_over_the_crystal": {"°C": [25, 125, 175, 225], "log10_Pa": {"r²SCAN-D4": [-6.3, 0.1, 2.2, 3.9], "r²SCAN+rVV10": [-8.8, 0.5, 2.4], "PBE0-D4": [-5.1, 1.0, 3.0, 4.6]}, "K_at_which_it_is_133_Pa_(1_Torr)": {"rev-vdW-DF2": 457, "r²SCAN-D4": 445, "r²SCAN+rVV10": 491, "PBE0-D4": 424, "range": "67 K, 15% of their mean size"}}, "parts_of_the_first_static_energy_kJ_per_mol": {"parting_the_rigid_molecules_in_rev-vdW-DF2": 185.1, "their_relaxing_in_the_gas_in_rev-vdW-DF2": -32.0, "the_D4_term_of_r²SCAN-D4": 73.2, "the_D4_term_of_PBE0-D4": 120.1}, "in_rev-vdW-DF2": {"mean_bonds_Å": {"measured": {"Mn–O": 2.152, "Mn–N": 2.343}, "relaxed_crystal": {"Mn–O": 2.145, "Mn–N": 2.361}, "gas": {"Mn–O": 2.174, "Mn–N": 2.354}}, "crystal": {"density_g_per_cm3": 1.329, "short_contacts_between_molecules_Å": {"O···H": 1.66, "C···H": 2.56, "O···O": 2.63, "Mn···O": 4.0}, "lowest_optical_modes_at_Γ_cm-1": "34 38 41 42 45 50 53 59 63 65 67 67", "space_group": "P-1", "hall_symbol": "-P 1", "cell_Å_and_degrees": [7.517, 10.629, 11.662, 105.171, 102.466, 99.005], "fractional_sites": "Mn 0.4126 0.5300 0.2709; O 0.2812 0.3630 0.3183; O 0.2053 0.4414 0.1029; O 0.2789 0.6623 0.3736; O 0.5293 0.6919 0.2175; O 0.6513 0.5948 0.4418; N 0.6414 0.4160 0.2149; C 0.0926 0.2260 0.1192; C 0.4155 0.8636 0.3392; C 0.1778 0.2496 0.2446; C 0.1074 0.3217 0.0546; C 0.2984 0.7878 0.3883; C 0.5202 0.8142 0.2577; C 0.1487 0.1385 0.3015; C 0.0045 0.2822 0.9198; C 0.1801 0.8580 0.4625; C 0.6315 0.9124 0.2115; C 0.8135 0.5414 0.4313; C 0.6216 0.2823 0.2311; C 0.6368 0.4042 0.0857; C 0.8186 0.5062 0.2978; H 0.0062 0.1261 0.0673; H 0.4206 0.9706 0.3635; H 0.6521 0.6155 0.5313; H 0.2829 0.1366 0.3612; H 0.0879 0.0399 0.2321; H 0.0549 0.1586 0.3618; H 0.9329 0.3610 0.9024; H 0.9024 0.1858 0.8881; H 0.1076 0.2755 0.8649; H 0.0316 0.8227 0.4090; H 0.2197 0.9675 0.4862; H 0.1921 0.8299 0.5480; H 0.7820 0.9171 0.2454; H 0.5956 0.8765 0.1099; H 0.6072 0.0137 0.2416; H 0.8080 0.4542 0.4663; H 0.9417 0.6171 0.4883; H 0.4911 0.2164 0.1662; H 0.6146 0.2874 0.3254; H 0.7410 0.2383 0.2121; H 0.6563 0.5037 0.0731; H 0.5006 0.3437 0.0247; H 0.7484 0.3566 0.0581; H 0.8358 0.5983 0.2707; H 0.9407 0.4621 0.2867"}, "gas": {"Mn(C4H11NO)(acac)2": {"search": "The learned potential OrbMol-v2 relaxed 16 shaken starts, with any groups turned, and no other isomer tried. DFT relaxed the shape that it has in the crystal's start, and the potential's lowest. They ended within 0.3 kJ/mol.", "ligand_atoms_at_bonding_distance": "Mn has 1 N and 5 O", "dipole_D_in_r²SCAN": 2.49, "symmetry_within_0.3_Å": {"symmetry_number": 1, "is_chiral": true}, "lowest_modes_cm-1": "14 21 22 40 54 68 77 80 88 91 94 97", "structure_Å": "Mn 0.117 -0.108 -0.051; O -1.593 1.208 -0.180; O 0.503 0.501 -1.986; O 1.085 1.270 1.167; O 1.452 -1.523 0.672; O -1.556 -0.596 1.730; N -1.147 -1.934 -0.834; C -0.865 2.463 -2.068; C 2.538 -0.211 2.350; C -1.663 2.249 -0.929; C 0.150 1.601 -2.540; C 1.946 1.042 2.085; C 2.274 -1.402 1.651; C -2.683 3.289 -0.532; C 0.906 1.977 -3.793; C 2.333 2.231 2.934; C 2.992 -2.670 2.057; C -2.414 -1.667 1.302; C -2.223 -1.483 -1.727; C -0.243 -2.832 -1.571; C -1.667 -2.609 0.367; H -1.038 3.379 -2.631; H 3.261 -0.260 3.164; H -1.907 0.251 1.368; H -3.676 2.819 -0.453; H -2.733 4.128 -1.237; H -2.428 3.674 0.469; H 1.972 2.103 -3.545; H 0.531 2.898 -4.257; H 0.842 1.150 -4.517; H 2.701 3.037 2.280; H 3.098 1.990 3.683; H 1.435 2.616 3.443; H 2.250 -3.426 2.359; H 3.531 -3.076 1.187; H 3.700 -2.512 2.881; H -3.322 -1.261 0.826; H -2.733 -2.239 2.191; H -1.775 -0.986 -2.599; H -2.866 -0.752 -1.221; H -2.839 -2.339 -2.075; H 0.575 -3.145 -0.911; H 0.182 -2.289 -2.427; H -0.785 -3.726 -1.945; H -0.799 -3.023 0.905; H -2.337 -3.455 0.089"}}}, "doubts": ["Some of these results are doubtful; see the notes after them."], "notes_on_the_results": {"doubts": ["Free Mn(C4H11NO)(acac)2 has 1 mode under 15 cm⁻¹ in size. Unless it's only a group's turning, such a mode swings too far in the harmonic model, and each may overstate the pressure two to four times."]}, "run_times": ["r²SCAN single point on a molecule, to choose its spin, in VASP, 3 runs (46 atoms): 142 to 407 s each on 16 vCPUs (AMD EPYC).", "rev-vdW-DF2 relaxation of a crystal and its cell in VASP (92 atoms): 6,490 s on 16 vCPUs (AMD EPYC).", "rev-vdW-DF2 force constants of a crystal by finite differences in VASP, 9 runs (184 atoms): 4,797 to 7,294 s each on 16 vCPUs (AMD EPYC, Intel Xeon).", "phonons and free energies from the force constants, in Phonopy (92 atoms): 4 s on 4 vCPUs (Intel Xeon).", "single points on a crystal, up to r²SCAN+rVV10, in VASP (92 atoms): 674 s on 16 vCPUs (Intel Xeon).", "single points on a crystal, up to PBE0, in VASP (92 atoms): 11,864 s on 32 vCPUs (AMD EPYC).", "rev-vdW-DF2 single point on a molecule in its crystal's shape, in VASP (46 atoms): 2,960 s on 16 vCPUs (AMD EPYC).", "a search of a molecule's shapes, with the learned potential OrbMol-v2 (46 atoms): 105 s on 8 vCPUs (AMD EPYC).", "rev-vdW-DF2 relaxation of a molecule in VASP, 2 runs (46 atoms): 1,876 to 2,191 s each on 16 vCPUs (AMD EPYC).", "rev-vdW-DF2 force constants of a molecule by finite differences in VASP, 7 runs (46 atoms): 3,330 to 5,126 s each on 16 vCPUs (AMD EPYC).", "single points on a molecule, up to r²SCAN+rVV10, in VASP (46 atoms): 1,764 s on 16 vCPUs (AMD EPYC).", "single points on a molecule, up to PBE0, in VASP (46 atoms): 6,326 s on 16 vCPUs (Intel Xeon)."]}